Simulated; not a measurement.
{"fragment": "cyclo[CH(SiCl)CHCHCHCH]", "formula": "SiC5H5Cl", "face": "Ti₅Si₃(0001)", "about": "Part of a network of reactions for the thermal atomic layer deposition of Ti5Si3 on itself. The slab was cut from the crystal at rev-vdW-DF2's lattice (a = 7.444, c = 5.105 Å), and is 7.7 Å thick, with its lowest 53% of atoms held and Si and Ti outermost. In rev-vdW-DF2 it had the lowest surface energy of 13 endings of 3 low-index faces that aren't polar, each in its smallest cell, at chemical potentials midway between those of the film's equilibria with its two neighbouring solids. It's a magnet in rev-vdW-DF2, with up to 0.3 μB on an atom, and the learned potentials that proposed its structures take no spin. In rev-vdW-DF2's tests of this slab with Cl, CO and an adatom, a finer k-mesh than the energies' moved an energy of adsorption by up to 0.005 eV (0.2%), and more held layers by 0.08 eV (3.8%), where the percentages are of those energies' mean size. The moments lie in the slab's held underside, and the calculated crystal has none. They vary by a few μB a cell with the method and the k-mesh, at little cost in energy. r²SCAN+rVV10 would make the clean slab a stronger magnet, and 10 meV an atom lower than without spin, but that state isn't used.", "method": "Plane-wave PAW DFT. rev-vdW-DF2 made the structures and vibrations, from starts that learned potentials proposed, and r²SCAN+rVV10, optB88-vdW and RPBE are single points on those structures. optB88-vdW is close kin to rev-vdW-DF2, so their agreement shows little, and RPBE has no dispersion, so it binds large fragments too weakly. A star marks what is adsorbed. Each fragment is alone in its cell on a clean face, where a film that grows is crowded and rough. Energies are electronic, with no zero-point energy unless they say so. The slab is Ti54Si36, with its lowest 48 atoms held, in a cell of 1.44 nm² by 25 Å, with a dipole correction. Its k-mesh is 2×2 shifted for structures and 3×3 shifted for energies, which are extrapolated from a Gaussian smearing of 0.2 eV. Each energy had a search for lower electronic states. rev-vdW-DF2's also tested for a magnet, and the other methods have spin only where it found one. Free molecules and solids were relaxed in rev-vdW-DF2 too, in cells and meshes of their own, and each method has one cutoff for them and the slab. Atoms count as bonded within 1.22 times the sum of their covalent radii plus 0.1 Å, and hollows of different stacking aren't told apart. Wavenumbers are with the slab held still, so by the reduced mass the stretch of a bond to one of its atoms is too low, by up to about half where that atom is much the lighter.", "search": "The learned potential PET-MAD relaxed 112 starts, which were made by docking it at random sites. It then tried 96 changes to the lowest. Another learned potential relaxed 144 more starts. DFT relaxed 5 of the proposed structures.", "known_errors": ["Against 9 binding energies of H, O and small molecules on Ru, Rh and Ir, derived from measurements, the mean absolute error was 0.33 eV (29% of the mean size) in rev-vdW-DF2, 0.49 (43%) in r²SCAN+rVV10, 0.33 (29%) in optB88-vdW and 0.29 (25%) in RPBE. In rev-vdW-DF2, all of them were too strong. RPBE's error is mostly that of NH₃ and two alkanes, which it binds too weakly or not at all. In rev-vdW-DF2, 7 differences between them of over 0.2 eV (0.61 on average) were 25% off, and 100% had the right sign. So rev-vdW-DF2 missed our pass mark (0.2 eV and 25%, with differences under 50% off and 85% right in sign). Trends between faces are barely tested. No measured case had a halogen, a precursor or a large ligand, or was on Mo or a compound.", "A random 75 early fragments were searched again, about three times as hard and from another seed. In rev-vdW-DF2 that found a state over 0.1 eV lower (3% of a mean formation energy) in 6 of them, by at most 0.8 eV. The larger ones among them had had about 50 to 65 starts on PET-MAD, where later ones have 112."], "first_starts_that_became_something_else_on_PET-MAD": {"cyclo[CH(Si)CHCHCHCH]* + Cl*": 25, "[Cl][Si]1[CH]2[CH][CH][CH][CH]21*": 12, "cyclo[C(SiCl)CHCHCHCH]* + H*": 5, "[CH]1[CH][CH]2[Si][CH]2[CH]1* + Cl*": 4, "others": 9}, "formation_energy_eV": {"reaction": "HCl(g) + SiH4(g) + 5 CH4(g) → cyclo[CH(SiCl)CHCHCHCH]* + 10 H2(g)", "rev-vdW-DF2": 2.86, "r²SCAN+rVV10": 3.57, "optB88-vdW": 3.09, "RPBE": 5.45, "range": "2.59 eV, 69% of their mean size (0.71 eV without RPBE)", "signs": "agree"}, "in_rev-vdW-DF2": {"bonded": "Cl to 1 Ti; Si to 2 Si and 3 Ti; C to 1 Ti (×2); C to 3 Ti; C to 1 Si and 1 Ti", "bonds_to_the_slab_Å": {"Cl1–Ti(s)": [2.62], "Si2–Ti(s)": [2.41, 3.06, 3.08], "Si2–Si(s)": [2.53, 2.65], "C5–Ti(s)": [2.14], "C7–Ti(s)": [2.34, 2.41, 2.53], "C9–Ti(s)": [2.05], "C11–Si(s)": [2.11], "C11–Ti(s)": [2.59]}, "own_bonds_Å": {"Cl1–Si2": 2.31, "Si2–C3": 1.94, "C3–C5": 1.51, "C5–C7": 1.52, "C7–C9": 1.52, "C3–C11": 1.56, "C9–C11": 1.5}, "bader_charge_e": -1.81, "bader_charges_e": {"Cl1": -0.71, "Si2": 0.87, "C3": -0.58, "C5": -0.3, "C7": -0.47, "C9": -0.29, "C11": -0.43}, "work_function_eV": {"clean": 4.54, "with_it": 4.33}, "d_band_centre_of_the_bonded_atoms_when_clean_eV": 1.0, "moment_of_the_cell_μB": {"clean": 2.07, "with_it": 0.91}, "largest_move_of_a_slab_atom_Å": 0.28, "wavenumbers_cm-1": "82 95 135 159 180 212 247 277 330 333 358 459 560 597 676 700 715 737 845 848 894 942 960 972 998 1031 1105 1128 1165 1206 1241 2757 2901 3020 3041 3047", "poses_and_their_eV_above_it_on_the_structures_mesh": [["Cl to 1 Ti; Si to 3 Ti; C to 1 Ti (×5)", 0.0], ["Cl to 1 Ti; Si to 2 Si and 3 Ti; C to 1 Ti (×2); C to 3 Ti; C to 1 Si and 1 Ti", 0.0]], "structure_Å": "Cl1 0.00 0.00 2.50; Si2 1.68 -0.93 1.21; C3 3.18 -1.39 2.36; H4 2.99 -1.41 3.45; C5 4.18 -0.36 1.88; H6 4.19 0.62 2.37; C7 5.50 -1.04 1.56; H8 6.41 -0.53 1.98; C9 5.33 -2.48 1.99; H10 5.89 -2.87 2.85; C11 3.86 -2.70 1.86; H12 3.47 -3.64 2.28; Ti(s) -0.68 0.64 0.05; Ti(s) 1.43 -1.14 -1.17; Ti(s) 4.29 -0.18 -0.24; Si(s) 1.84 1.22 -0.11; Si(s) 3.15 -2.68 -0.13; Ti(s) 5.65 -2.86 0.00; Ti(s) 7.21 -0.23 -0.12"}, "doubts": ["Some of these results are doubtful; see the notes after them."], "notes_on_the_results": {"doubts": ["It has no spin in r²SCAN+rVV10, which would make the slab a stronger magnet. Its energy includes rev-vdW-DF2's change with spin less the clean slab's, of -0.04 eV.", "It had the program's warning on its electronic state: changed order, unconfirmed state.", "In DFT 3 of its 5 starts didn't stay whole, and the lowest of those became (Cp)* + Cl* + Si*, so this minimum may be a high and short-lived one, whose energy is no guide to how strongly the face binds it."]}, "run_times": ["a search for a fragment's poses with the learned potential PET-MAD (102 atoms): 1,129 s on 16 vCPUs (AMD EPYC).", "relaxations with a learned potential, and not DFT (102 atoms): 28 s on one shared H100.", "rev-vdW-DF2 relaxation of a slab, 6 runs (90 to 102 atoms): 360 to 1,836 s each on 16 vCPUs (AMD EPYC, Intel Xeon).", "rev-vdW-DF2 single point on a slab, with a search for lower electronic states, 4 runs (90 to 102 atoms): 38 to 9,352 s each on 16 vCPUs (AMD EPYC, Intel Xeon).", "r²SCAN+rVV10 single point on a slab, with a search for lower electronic states, 2 runs (90 to 102 atoms): 334 to 585 s each on 16 vCPUs (Intel Xeon).", "optB88-vdW single point on a slab, with a search for lower electronic states (90 atoms): 889 s on 16 vCPUs (AMD EPYC).", "RPBE single point on a slab, with a search for lower electronic states (90 atoms): 1,175 s on 16 vCPUs (AMD EPYC).", "rev-vdW-DF2 single point on a slab, with a search for lower electronic states, 2 runs (102 atoms): 825 to 1,272 s each on 32 vCPUs (AMD EPYC).", "rev-vdW-DF2 force constants of an adsorbate by finite differences in the DFT code, 2 runs (102 atoms): 1,212 to 1,842 s each on 16 vCPUs (AMD EPYC, Intel Xeon).", "optB88-vdW single point on a slab, with a search for lower electronic states (102 atoms): 583 s on 32 vCPUs (AMD EPYC).", "RPBE single point on a slab, with a search for lower electronic states (102 atoms): 1,174 s on 32 vCPUs (Intel Xeon)."]}